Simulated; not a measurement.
{"formula": "Bi4Se3S3", "space_group": "Pmc2_1", "property": "point defect", "of": {"defect": "Se on Bi's site", "site": ["Bi", "2b", 0.5, 0.2114, 0.6505]}, "method": {"name": "DD-RSH-CAM supercell at one k-point, with the atoms held where r²SCAN+rVV10 left them after a search in PBEsol, and corrected for its size", "program": "VASP 6.6.1, with our DFT code for the band gap and the permittivities, and pydefect 0.10.1 for the correction", "known_error": "This sort of defect wasn't checked systematically, but donors' levels deeper than 0.1 eV were 0.4 eV from measured ones on average, and anion vacancies' 0.2 eV."}, "notes": ["Charges from +1 to −1 were calculated, in a supercell of 60 atoms whose images lie 11.3 Å apart. There, at one mean-value k-point, away from Γ, VASP relaxed 14 defect structures with PBEsol, and then, with r²SCAN+rVV10, the best at each charge that the defect held. A relaxation stops, often at its first step in the second functional, once it is predicted to gain under 4 meV more in the first or 8 meV in the second, and that gain is counted. One that runs out of steps may have up to 50 meV left. The size correction (after Kumagai and Oba) uses a static permittivity of 20 to 107 by axis. Of three sites it is on the one that is lowest at a charge of +1, by 0.23 and 0.23 eV in PBEsol. Its other charges were started only there, and on another site its levels may differ. Of the four sites that Bi has, only three were calculated.", "VASP then ran DD-RSH-CAM on four of the defect's structures and on the perfect cell, with the atoms held. Those are the states that were stable in r²SCAN or might become so, and the hybrid hasn't tested any other charge. The valence-band top is the perfect cell's highest level, moved by r²SCAN's step from its k-point to the true top, and the gap of 1.6 eV is DD-RSH-CAM's by our DFT code. These values leave out spin–orbit coupling, which narrows the ground state's gap by 0.51 eV. DD-RSH-CAM's share of exact exchange falls from 100% at short range to 7% at long range, which is the inverse of the crystal's electronic permittivity, and is half way between at 0.4 Å.", "Only the nearest neighbours are listed, so longer bonds may be left out.", "The remaining notes are on the crystal's structure and ground state.", "Without spin–orbit coupling, the gap in r²SCAN+rVV10 of a compound of Pb, Bi or Po can be far wider than the real one, as it is in PbTe and Bi₂Te₃.", "With spin–orbit coupling a gap in r²SCAN+rVV10 is usually too narrow, so it needn't be nearer the real one than the gap without."], "structure": {"cell": {"a": 4.062, "b": 11.312, "c": 11.572}, "sites": [["Bi", "2a", 0, 0.0877, 0], ["Bi", "2a", 0, 0.2911, 0.3265], ["Bi", "2b", 0.5, 0.2114, 0.6505], ["Bi", "2b", 0.5, 0.4215, 0.9702], ["Se", "2a", 0, 0.0469, 0.7099], ["Se", "2a", 0, 0.3846, 0.5433], ["Se", "2b", 0.5, 0.1177, 0.4337], ["S", "2a", 0, 0.3075, 0.8651], ["S", "2b", 0.5, 0.1991, 0.1063], ["S", "2b", 0.5, 0.4456, 0.2738]], "relaxed_in": "r²SCAN+rVV10", "starting_structure": "a calculated one from the Materials Project"}, "values": {"host_band_gap_eV": 1.61, "stable_charges": [1, -1], "further_charges_may_be_stable": true, "transition_levels": [{"charges": "+1/-1", "above_valence_band_eV": 1.11, "below_conduction_band_eV": 0.5}]}, "ground_state": {"method": "r²SCAN+rVV10", "program": "our DFT code", "energy_above_hull_meV_per_atom": 11, "magnetic_order": "none"}, "notes_on_the_results": {"notes": ["As the Fermi level rises through the gap, the defect's charge goes from +1 to −1. (+1/−1) lies 1.11 eV above the valence-band top and 0.50 eV below the conduction-band bottom. It takes more than one electron at once, but there the charge 0 lies 0.06 eV higher, so near that a negative U isn't shown.", "Counting from the valence-band top, the study from r²SCAN+rVV10's energies, in HSE06's gap of 1.7 eV, has (+1/−1) at 1.03 eV. That puts (+1/−1) 0.65 eV below HSE06's conduction-band bottom.", "At a charge of +1, it has 5 Se at 2.38 to 3.21 Å, where Bi had 5 Se at 2.72 to 3.08 Å, and lies 0.5 Å off the site. At a charge of −1, it has 2 Se at 2.42 Å, where Bi had 5 Se at 2.72 to 3.08 Å (of which 3 Se are now 3.55 to 4.04 Å away), and lies 1.2 Å off the site."]}, "run_times": {"this_property": ["Our DFT code, r²SCAN DFPT permittivity and Born charges with their ground state (20 atoms, 40 k-points, further k-points of its own for the field's response): 3.5 min on 16 vCPUs (AMD EPYC).", "Our DFT code, RPA@r²SCAN dielectric matrix at one q-point with its ground state (20 atoms, 2 k-points, 2,218 empty bands, 100 eV screening cutoff): 2.3 min on 16 vCPUs (AMD EPYC).", "Our DFT code, DD-RSH-CAM single point (20 atoms, 32 k-points): 2.3 min on 32 vCPUs (AMD EPYC).", "Our DFT code, DD-RSH-CAM's screened stand-in single point with band energies (20 atoms, 32 k-points, bands at 3 k-points): 4.4 min on 32 vCPUs (AMD EPYC).", "Our DFT code, r²SCAN single point, 2 runs (20 atoms): 25 s (20 k-points) and 49 s (84 k-points) on 4 vCPUs (AMD EPYC).", "Our DFT code, r²SCAN single point with band energies, 2 runs (20 atoms, 20 k-points): 19 s (bands at 18 k-points) and 28 s (bands at 59 k-points) on 16 vCPUs (AMD EPYC).", "Our DFT code, r²SCAN single point with band energies, 2 runs (20 atoms): 31 s (20 k-points, bands at 7 k-points) and 41 s (63 k-points, bands at 4 k-points) on 4 vCPUs (AMD EPYC).", "Our DFT code, HSE06 single point with band energies (20 atoms, 32 k-points, bands at 3 k-points): 3.5 min on 32 vCPUs (AMD EPYC).", "Our DFT code, r²SCAN DFPT Γ-point phonons, permittivity and Born charges with their ground state (20 atoms, 40 k-points, further k-points of its own for the field's response): 5.7 min on 16 vCPUs (AMD EPYC).", "pydefect, finite-size charge corrections, 18 runs: 2 to 4 s each on 4 vCPUs, summing to 51 s.", "Its runs, timed or not, include those on the perfect crystal, and the semilocal search for the defect's structures."]}}